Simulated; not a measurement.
{"formula": "AgCuHgGeTe4", "space_group": "I-4", "property": "phonon-limited electrical resistivity", "method": {"name": "An attempt at harmonic phonons and their coupling to the electrons by linear response in PBEsol, with spin–orbit coupling, and then at the Boltzmann equation, whose result our own script scales to the converged plasma energy", "program": "dft"}, "notes": ["Ag and Cu are ordered here on sites with like surroundings, over which a real sample may mix them at random. The resistivity is the ordered model's. Scattering by disorder is left out, and can far outweigh the phonons', so the disordered alloy's may be many times higher.", "The second relaxation and the linear response have no dispersion forces.", "The second relaxation has no spin–orbit coupling.", "It's in PBEsol since we don't run r²SCAN's linear response with spin–orbit coupling.", "The remaining notes are on the crystal's structure and ground state.", "r²SCAN+rVV10 puts Cu's and Ag's filled d levels too high, so such a compound's gap is typically 0.6 to 1.1 eV too narrow, and can close."], "caution": "Some of these results are doubtful; see the notes after them.", "values": {"resistivity_300K_microohm_cm": null}, "structure": {"cell": {"a": 6.292, "c": 12.058}, "sites": [["Ag", "2a", 0, 0, 0], ["Cu", "2b", 0, 0, 0.5], ["Hg", "2c", 0, 0.5, 0.25], ["Ge", "2d", 0, 0.5, 0.75], ["Te", "8g", 0.2211, 0.2521, 0.6177]], "relaxed_in": "r²SCAN+rVV10", "starting_structure": "a calculated one from the Open Quantum Materials Database"}, "ground_state": {"method": "r²SCAN+rVV10", "program": "dft", "energy_above_hull_meV_per_atom": 8, "magnetic_order": "none"}, "notes_on_the_results": {"notes": ["No value is given. It is a semimetal or a poor metal, with a plasma energy of 1.1 eV in PBEsol, whose few carriers depend too much on the functional and the mesh.", "The run's numbers follow all the same. They may be far off.", "The DFT code relaxed the crystal again in PBEsol, where its volume is 0.9% smaller. Linear response gave its harmonic phonons and their coupling to the electrons, with spin–orbit coupling, on a mesh that stands for a supercell 12 Å wide. The electrons' smearing of 0.4 eV, with which the phonons were calculated, can hide a weak charge-density wave. For the sums over the Fermi surface, the phonons and their coupling were interpolated onto a much denser mesh.", "By the Boltzmann equation, phonons give a perfect crystal 72.9 μΩ cm at 300 K, as the inverse of its mean conductivity. It is 69.7 in the plane of a and b, and 80.3 along c.", "Carriers, in PBEsol: a plasma energy of 1.13 eV, 0.07 states per eV per atom at the Fermi level, and a root mean square speed of 0.44 × 10⁶ m/s. The plasma energy is a root mean square over directions. It is 1.16 in the plane of a and b, and 1.06 along c.", "Scattering: λ = 0.07, and λ_tr = 0.08 with each collision counted by how much it turns the current. Half of λ_tr comes from phonons under 11.0 meV. The lifetime, by Drude's formula, is 53.0 fs.", "In μΩ cm, the resistivity is 1207 λ_tr over the square of the plasma energy in eV, times 0.98 for how fully 300 K excites the phonons, and times 0.98 for the rest: the current favours the states that scatter least, and the bands change within kT of the Fermi level. With only the temperature and the phonons' excitation changed, as in Ziman's formula, it rises by 0.346% per K at 300 K, and falls to 14.9 μΩ cm at 77 K, where that formula errs high. Half of the resistivity at 77 K comes from phonons under 6.7 meV.", "The mean free path, weighted by the current, is 24.9 nm. A square wire 8 nm wide along c, the best of three directions at right angles, would have 191 μΩ cm, if its walls scatter every electron diffusely. Wires in other directions may differ: in our two tests on cubic metals, they gave up to 7% more in NiAl, and about twice as much in ReO₃.", "By Drude's formula, the resistivity is scaled from the plasma energy on the Fermi surface's mesh to the converged one. The mean free path isn't scaled, and its change with the mesh isn't given. With an eighth of the points on the mesh for the Fermi surface, the resistivity comes out within 1%, and the wire's differs by under 1%. The full mesh's density of states is within 3% of the converged one. The phonons' own mesh wasn't refined. The phonons were calculated directly at none of the wavevectors that would double the primitive cell, so an instability there could be missed."], "on_the_method": {"known_error": "In our tests on 16 heavy metals it gave 0.6 to 1.3 times the measured resistivities, and typically 0.85 times. Those runs had passed the checks that this one failed."}}, "run_times": {"this_property": ["PBEsol single point, 2 runs (8 atoms): 7 s (36 k-points) and 28 s (432 k-points) on 4 vCPUs (AMD EPYC).", "PBEsol relaxation (8 atoms, 147 k-points, 4 steps): 22 s on 4 vCPUs (AMD EPYC).", "PBEsol+SOC DFPT electron–phonon coupling with its ground state, Boltzmann resistivity and Eliashberg equations (8 atoms, 243 k-points, 9-point q-mesh, 4,608-point fine k- and q-mesh): 12 h on 60 vCPUs (Intel Xeon).", "Together these used 736 vCPU-hours."]}}